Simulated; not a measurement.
{"material": "Au(001) on HfO₂(100) (polar orthorhombic hafnia structure)", "family": "metal films on oxides and halides", "design": {"metal": "Au(001)", "substrate": "o-HfO2(100)"}, "interface": "Au(001) on HfO₂(100) (polar orthorhombic hafnia structure)", "metal_structure": "fcc", "model": "A clean film on a clean face, at 0 K. It is strained to a common cell with at least six of its atoms to a layer, and never to a smaller one or a multiple of that, even where the two lattices match, so it usually meets the face at many different sites. The work of adhesion is the work to part them, or twice the metal's surface energy if that is less. The contact angle follows from it by the Young–Dupré equation.", "method": "r²SCAN+rVV10 with PAW at 450 eV, in the DFT code. The learned potential PET-MAD searched for the face's reconstruction and the film's placing, and DFT relaxed the lowest that it found, with the ceramic's lower half held and the film's outer layers rigid. There is no dipole correction. Each material's crystal and surface energy, and an insulator's band edges, were calculated once beforehand, and aren't among this design's timed runs.", "check_against_measurements": {"summary": "The work of adhesion was compared with published wetting, mostly read at second hand (Harding 1970, Ogino 1973, Li 1992, Gladkikh 2015, and others). Nearly all is of liquid drops, whose works were divided by 0.78, the median ratio of the liquids' measured tensions to the calculated surface energies. On 46 pairs, changes were 0.73 J/m² off, against 0.84 for predicting none, but changes of substrate alone were no better than predicting none, and Fe, Co and Ni on silica came out about 1 J/m² too low. So the least change is supported only for a change of metal. A single contact angle, fitted to all pairs, does better, at 0.60. Pairs that reacted in the laboratory were left out, though some are allowed here, such as Ti on MgO. The angle was not scored, and the height and the barrier are unchecked. Three pairs that were found later, on Y₂O₃ and BaTiO₃, were missed by 0.4 to 0.6 J/m², and leave those figures nearly as they are. Only 16 of the listed crystals were compared, so the rest are unchecked, as are films of Sb, Bi and compounds.", "properties": {"work of adhesion": {"bar": "missed, with an error in a change of 0.73 J/m² where at most 0.45 was allowed, and 73% of signs right where 80% were needed", "least_change_taken_as_resolved": "0.8 J/m²"}}, "failed": {"a work of adhesion's change between two substrates": "an error in a change of 0.68 J/m², against a bar of 0.45 and 0.60 for predicting no change"}}, "known_limit": "The work to part is the strained film's, while the metal's surface energy is the unstrained one. The contact angle, the cap on the work of adhesion and any interface energy therefore mix the two, and may be biased where the strain changes the film's area by over 5%, as it does in this cell. The size of that bias wasn't calculated.", "work_of_adhesion_J_per_m2": 0.7, "work_to_part_J_per_m2": 0.7, "work_to_part_before_sides_relax_J_per_m2": 0.96, "work_to_part_by_PET_MAD_J_per_m2": 0.22, "given_back_as_sides_relax_J_per_m2": {"film": 0.06, "ceramic": 0.2}, "contact_angle_degrees": 120, "metal_surface_energy_J_per_m2": 1.39, "ceramic_surface_energy_mean_of_both_faces_J_per_m2": 1.98, "first_layer_above_highest_ceramic_atom_angstrom": 2.12, "first_layer_to_nearest_ceramic_atom": {"Au–O": {"least_angstrom": 2.34, "mean_angstrom": 2.71, "film_atoms": 13, "film_atoms_near_the_least": 6, "near_means_within_angstrom": 0.35}, "Au–Hf": {"least_angstrom": 2.95, "mean_angstrom": 3.45, "film_atoms": 13, "film_atoms_near_the_least": 3, "near_means_within_angstrom": 0.35}}, "in_the_top_angstrom_of_a_cell_of_the_bare_face": "2 O and 1 Hf", "area_angstrom2": 101.3, "film_principal_strains": [-0.0348, -0.04], "angle_as_laid_between_film_shortest_in_plane_bond_and_face_shortest_repeat_degrees": 33.5, "k_mesh": [3, 3, 1], "electron_barrier_with_HSE06_edges_eV": 2.49, "ceramic_HSE06_gap_on_its_mesh_eV": 6.14, "barrier_range_over_the_middle_atoms_eV": 0.33, "barrier_definition": "The bulk's HSE06 conduction edge, lined up on the electrostatic potential at the slab's middle atoms, less the slab's r²SCAN+rVV10 Fermi level. The range is the span of those atoms' line-ups. That span is between single sites of a thin, relaxed slab, and isn't the mean's error. In 173 test designs the innermost atoms alone moved the mean by at most about 0.25 eV.", "bulk_HSE06_and_r2SCAN_edges_seconds_on_16_CPUs": 103, "crystals": ["HfO₂ is indexed in Pca21, with a = 5.230 Å, b = 5.018 Å, c = 5.045 Å, as DFT relaxed it. It started from the Materials Project's entry mp-685097, which PET-MAD relaxed first."], "structure_relaxed_by_PET_MAD": {"cell_angstrom": [[10.036, 0.0, 0.0], [0.0, 10.09, 0.0], [0.0, 0.0, 29.809]], "elements": ["O", "O", "O", "O", "O", "O", "O", "O", "Hf", "Hf", "Hf", "Hf", "Hf", "Hf", "Hf", "Hf", "O", "O", "O", "O", "O", "O", "O", "O", "O", "O", "O", "O", "O", "O", "O", "O", "Hf", "Hf", "Hf", "Hf", "Hf", "Hf", "Hf", "Hf", "O", "O", "O", "O", "O", "O", "O", "O", "O", "O", "O", "O", "O", "O", "O", "O", "Hf", "Hf", "Hf", "Hf", "Hf", "Hf", "Hf", "Hf", "O", "O", "O", "O", "O", "O", "O", "O", "O", "O", "O", "O", "O", "O", "O", "O", "Hf", "Hf", "Hf", "Hf", "Hf", "Hf", "Hf", "Hf", "O", "O", "O", "O", "O", "O", "O", "O", "Au", "Au", "Au", "Au", "Au", "Au", "Au", "Au", "Au", "Au", "Au", "Au", "Au", "Au", "Au", "Au", "Au", "Au", "Au", "Au", "Au", "Au", "Au", "Au", "Au", "Au", "Au", "Au", "Au", "Au", "Au", "Au", "Au", "Au", "Au", "Au", "Au", "Au", "Au", "Au", "Au", "Au", "Au", "Au", "Au", "Au", "Au", "Au", "Au", "Au", "Au", "Au"], "positions_angstrom": [[5.047, 1.264, 5.5], [5.047, 6.309, 5.5], [0.029, 1.264, 5.5], [0.029, 6.309, 5.5], [2.472, 3.974, 5.725], [2.472, 9.019, 5.725], [7.49, 3.974, 5.725], [7.49, 9.019, 5.725], [1.206, 2.541, 6.446], [1.206, 7.586, 6.446], [6.223, 2.541, 6.446], [6.223, 7.586, 6.446], [3.811, 5.145, 6.627], [3.811, 0.1, 6.627], [8.829, 5.145, 6.627], [8.829, 0.1, 6.627], [2.745, 1.667, 7.285], [2.745, 6.712, 7.285], [7.763, 1.667, 7.285], [7.763, 6.712, 7.285], [0.121, 3.818, 7.59], [0.121, 8.863, 7.59], [5.139, 3.818, 7.59], [5.139, 8.863, 7.59], [0.131, 1.307, 8.073], [0.131, 6.352, 8.073], [5.148, 1.307, 8.073], [5.148, 6.352, 8.073], [2.789, 4.288, 8.456], [2.789, 9.333, 8.456], [7.807, 4.288, 8.456], [7.807, 9.333, 8.456], [3.814, 2.564, 9.026], [3.814, 7.609, 9.026], [8.832, 2.564, 9.026], [8.832, 7.609, 9.026], [1.154, 5.08, 9.335], [1.154, 0.035, 9.335], [6.172, 5.08, 9.335], [6.172, 0.035, 9.335], [2.147, 1.83, 9.875], [2.147, 6.874, 9.875], [7.165, 1.83, 9.875], [7.165, 6.874, 9.875], [4.814, 3.781, 10.414], [4.814, 8.826, 10.414], [9.832, 3.781, 10.414], [9.832, 8.826, 10.414], [4.814, 1.258, 10.576], [4.814, 6.303, 10.576], [9.832, 1.258, 10.576], [9.832, 6.303, 10.576], [2.166, 4.313, 11.11], [2.17, 9.347, 11.092], [7.178, 4.321, 11.118], [7.182, 9.355, 11.102], [1.142, 2.563, 11.636], [1.168, 7.597, 11.63], [6.162, 2.559, 11.635], [6.189, 7.595, 11.629], [3.823, 5.071, 11.956], [3.828, 0.01, 11.94], [8.834, 5.083, 11.959], [8.84, 0.023, 11.944], [2.731, 1.696, 12.561], [2.788, 6.784, 12.549], [7.764, 1.724, 12.554], [7.814, 6.808, 12.546], [0.072, 3.788, 12.937], [0.12, 8.835, 12.923], [5.094, 3.773, 12.944], [5.142, 8.821, 12.934], [0.085, 1.257, 13.401], [0.115, 6.288, 13.452], [5.11, 1.247, 13.384], [5.136, 6.276, 13.454], [2.69, 4.174, 13.73], [2.745, 9.221, 13.7], [7.717, 4.204, 13.761], [7.775, 9.253, 13.729], [3.759, 2.57, 14.3], [3.791, 7.626, 14.324], [8.767, 2.58, 14.316], [8.817, 7.643, 14.332], [1.176, 5.024, 14.628], [1.198, 0.0, 14.526], [6.192, 5.044, 14.662], [6.206, 0.009, 14.542], [2.461, 1.405, 15.313], [2.457, 6.491, 15.259], [7.408, 1.465, 15.294], [7.45, 6.535, 15.247], [4.979, 3.649, 15.515], [4.999, 8.837, 15.504], [0.032, 3.606, 15.5], [0.057, 8.79, 15.494], [15.779, 5.807, 17.753], [9.625, 6.452, 17.805], [7.359, 8.048, 17.857], [13.456, 7.25, 17.898], [11.151, 8.799, 17.865], [8.838, 10.379, 17.878], [6.537, 11.948, 17.85], [15.04, 9.599, 17.843], [12.679, 11.174, 17.804], [10.309, 12.734, 17.838], [7.983, 4.227, 17.845], [14.252, 13.546, 17.839], [11.904, 4.941, 17.828], [6.128, 3.806, 20.045], [9.997, 4.58, 20.052], [7.673, 6.136, 20.049], [13.864, 5.352, 20.053], [11.532, 6.906, 20.063], [9.227, 8.463, 20.059], [6.895, 10.008, 20.045], [15.39, 7.683, 20.049], [13.068, 9.254, 20.009], [10.775, 10.822, 20.014], [8.446, 12.352, 20.05], [14.623, 11.559, 19.979], [12.332, 13.126, 20.0], [15.791, 5.762, 22.259], [9.615, 6.538, 22.259], [7.299, 8.09, 22.259], [13.475, 7.314, 22.259], [11.159, 8.866, 22.259], [8.843, 10.419, 22.259], [6.527, 11.971, 22.259], [15.019, 9.643, 22.259], [12.703, 11.195, 22.259], [10.387, 12.747, 22.259], [8.071, 4.21, 22.259], [14.247, 13.523, 22.259], [11.931, 4.986, 22.259], [6.141, 3.822, 24.309], [10.001, 4.598, 24.309], [7.685, 6.15, 24.309], [13.861, 5.374, 24.309], [11.545, 6.926, 24.309], [9.229, 8.478, 24.309], [6.913, 10.031, 24.309], [15.405, 7.702, 24.309], [13.089, 9.254, 24.309], [10.773, 10.807, 24.309], [8.457, 12.359, 24.309], [14.633, 11.583, 24.309], [12.317, 13.135, 24.309]]}, "structure_relaxed_by_DFT": {"cell_angstrom": [[10.036, 0.0, 0.0], [0.0, 10.09, 0.0], [0.0, 0.0, 29.809]], "elements": ["O", "O", "O", "O", "O", "O", "O", "O", "Hf", "Hf", "Hf", "Hf", "Hf", "Hf", "Hf", "Hf", "O", "O", "O", "O", "O", "O", "O", "O", "O", "O", "O", "O", "O", "O", "O", "O", "Hf", "Hf", "Hf", "Hf", "Hf", "Hf", "Hf", "Hf", "O", "O", "O", "O", "O", "O", "O", "O", "O", "O", "O", "O", "O", "O", "O", "O", "Hf", "Hf", "Hf", "Hf", "Hf", "Hf", "Hf", "Hf", "O", "O", "O", "O", "O", "O", "O", "O", "O", "O", "O", "O", "O", "O", "O", "O", "Hf", "Hf", "Hf", "Hf", "Hf", "Hf", "Hf", "Hf", "O", "O", "O", "O", "O", "O", "O", "O", "Au", "Au", "Au", "Au", "Au", "Au", "Au", "Au", "Au", "Au", "Au", "Au", "Au", "Au", "Au", "Au", "Au", "Au", "Au", "Au", "Au", "Au", "Au", "Au", "Au", "Au", "Au", "Au", "Au", "Au", "Au", "Au", "Au", "Au", "Au", "Au", "Au", "Au", "Au", "Au", "Au", "Au", "Au", "Au", "Au", "Au", "Au", "Au", "Au", "Au", "Au", "Au"], "positions_angstrom": [[5.047, 1.264, 5.5], [5.047, 6.309, 5.5], [0.029, 1.264, 5.5], [0.029, 6.309, 5.5], [2.472, 3.974, 5.725], [2.472, 9.019, 5.725], [7.49, 3.974, 5.725], [7.49, 9.019, 5.725], [1.206, 2.541, 6.446], [1.206, 7.586, 6.446], [6.223, 2.541, 6.446], [6.223, 7.586, 6.446], [3.811, 5.145, 6.627], [3.811, 0.1, 6.627], [8.829, 5.145, 6.627], [8.829, 0.1, 6.627], [2.745, 1.667, 7.285], [2.745, 6.712, 7.285], [7.763, 1.667, 7.285], [7.763, 6.712, 7.285], [0.121, 3.818, 7.59], [0.121, 8.863, 7.59], [5.139, 3.818, 7.59], [5.139, 8.863, 7.59], [0.131, 1.307, 8.073], [0.131, 6.352, 8.073], [5.148, 1.307, 8.073], [5.148, 6.352, 8.073], [2.789, 4.288, 8.456], [2.789, 9.333, 8.456], [7.807, 4.288, 8.456], [7.807, 9.333, 8.456], [3.814, 2.564, 9.026], [3.814, 7.609, 9.026], [8.832, 2.564, 9.026], [8.832, 7.609, 9.026], [1.154, 5.08, 9.335], [1.154, 0.035, 9.335], [6.172, 5.08, 9.335], [6.172, 0.035, 9.335], [2.147, 1.83, 9.875], [2.147, 6.874, 9.875], [7.165, 1.83, 9.875], [7.165, 6.874, 9.875], [4.814, 3.781, 10.414], [4.814, 8.826, 10.414], [9.832, 3.781, 10.414], [9.832, 8.826, 10.414], [4.814, 1.258, 10.576], [4.814, 6.303, 10.576], [9.832, 1.258, 10.576], [9.832, 6.303, 10.576], [2.159, 4.332, 11.1], [2.164, 9.362, 11.075], [7.169, 4.348, 11.119], [7.175, 9.373, 11.089], [1.12, 2.572, 11.654], [1.167, 7.589, 11.65], [6.148, 2.557, 11.641], [6.201, 7.579, 11.65], [3.814, 5.086, 11.969], [3.828, 0.005, 11.944], [8.824, 5.118, 11.972], [8.84, 0.018, 11.951], [2.722, 1.698, 12.555], [2.844, 6.849, 12.495], [7.784, 1.773, 12.523], [7.879, 6.882, 12.515], [0.073, 3.84, 12.922], [0.159, 8.866, 12.908], [5.102, 3.786, 12.912], [5.194, 8.847, 12.915], [0.094, 1.31, 13.316], [0.165, 6.329, 13.417], [5.13, 1.266, 13.347], [5.161, 6.279, 13.412], [2.69, 4.222, 13.723], [2.785, 9.237, 13.661], [7.759, 4.295, 13.794], [7.838, 9.305, 13.72], [3.798, 2.635, 14.274], [3.831, 7.639, 14.303], [8.753, 2.605, 14.29], [8.912, 7.695, 14.383], [1.148, 5.045, 14.68], [1.275, 0.123, 14.443], [6.236, 5.121, 14.724], [6.228, 0.012, 14.508], [2.541, 1.445, 15.286], [2.49, 6.526, 15.183], [7.384, 1.504, 15.239], [7.311, 6.788, 15.124], [5.003, 3.67, 15.466], [4.98, 8.889, 15.455], [0.17, 3.405, 15.406], [0.072, 9.041, 15.442], [15.745, 5.761, 17.56], [9.678, 6.351, 17.065], [7.419, 7.973, 17.574], [13.47, 7.229, 17.673], [11.137, 8.696, 17.651], [8.8, 10.339, 17.678], [6.512, 11.966, 17.651], [15.088, 9.589, 17.69], [12.66, 11.066, 17.666], [10.29, 12.671, 17.646], [7.947, 4.226, 17.432], [14.184, 13.463, 17.696], [11.91, 4.888, 17.605], [6.139, 3.787, 19.796], [9.954, 4.576, 19.752], [7.678, 6.083, 19.761], [13.835, 5.319, 19.823], [11.482, 6.85, 19.79], [9.195, 8.382, 19.781], [6.9, 9.961, 19.807], [15.4, 7.625, 19.797], [13.043, 9.183, 19.781], [10.732, 10.755, 19.783], [8.439, 12.344, 19.788], [14.614, 11.522, 19.782], [12.276, 13.095, 19.785], [15.759, 5.72, 21.98], [9.583, 6.496, 21.98], [7.267, 8.048, 21.98], [13.443, 7.272, 21.98], [11.127, 8.824, 21.98], [8.811, 10.376, 21.98], [6.495, 11.929, 21.98], [14.987, 9.6, 21.98], [12.671, 11.153, 21.98], [10.355, 12.705, 21.98], [8.039, 4.167, 21.98], [14.215, 13.481, 21.98], [11.899, 4.944, 21.98], [6.109, 3.779, 24.03], [9.969, 4.555, 24.03], [7.653, 6.108, 24.03], [13.829, 5.332, 24.03], [11.513, 6.884, 24.03], [9.197, 8.436, 24.03], [6.881, 9.988, 24.03], [15.373, 7.66, 24.03], [13.057, 9.212, 24.03], [10.741, 10.764, 24.03], [8.425, 12.317, 24.03], [14.601, 11.541, 24.03], [12.285, 13.093, 24.03]]}, "run_times": ["search of a film's placings with PET-MAD (148 atoms): 101 s on 16 vCPUs (AMD EPYC).", "r²SCAN+rVV10 relaxation of a slab, 5 runs (52 to 148 atoms): 96 to 1,393 s each on 16 vCPUs (AMD EPYC, Intel Xeon).", "r²SCAN+rVV10 levels of a slab (148 atoms): 197 s on 16 vCPUs (AMD EPYC)."]}